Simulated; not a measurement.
{"formula": "TlTaS3", "space_group": "Pnma", "property": "relaxed structure and ground state", "method": {"name": "rVV10", "program": "VASP 6.6.1", "in_general": "The crystal is relaxed with density functional theory in VASP, a plane-wave PAW code, using rVV10, a nonlocal van der Waals functional, with spin. DFT starts from a learned potential's guess (PET-MAD or PET-OMat) where that lies near the starting structure, and from the starting structure too where the guess goes far. A few collinear magnetic orders are tried wherever a moment survives, and the relaxation keeps the starting symmetry unless such an order lowers it. All this is at 0 K, for perfectly ordered crystals, without zero-point energy, spin–orbit coupling or a Hubbard U. VASP gives the energies, forces and stresses, and our own optimiser moves the atoms and the cell, with the stress corrected for the finite cutoff.", "caveats": ["Spin–orbit coupling, which is left out, may narrow or close this gap. In our tests on 202 insulators with thallium, pooled over methods from PBE and r²SCAN to hybrids and G₀W₀, it took 0.15 eV off the gap in the median, and up to 1.0."]}, "values": {"volume_Å3_per_atom": 23.92, "density_g_per_cm3": 6.68, "formation_energy_eV_per_atom": -0.863, "band_gap_eV": 0.51, "least_direct_gap_eV": 0.53, "magnetic_order": "none"}, "structure": {"cell": {"a": 9.336, "b": 3.547, "c": 14.448}, "sites": [["Tl", "4c", 0.0347, 0.25, 0.1702], ["Ta", "4c", 0.3377, 0.25, 0.9287], ["S", "4c", 0.2402, 0.25, 0.785], ["S", "4c", 0.3104, 0.25, 0.5005], ["S", "4c", 0.4782, 0.25, 0.1001]], "relaxed_in": "rVV10", "starting_structure": "a measured one from the Crystallography Open Database", "before_relaxation": {"space_group": "Pnma", "cell": {"a": 9.228, "b": 3.503, "c": 14.209}, "sites": [["Tl", "4c", 0.0272, 0.25, 0.1708], ["Ta", "4c", 0.3393, 0.25, 0.9306], ["S", "4c", 0.2454, 0.25, 0.7854], ["S", "4c", 0.3105, 0.25, 0.5015], ["S", "4c", 0.4758, 0.25, 0.1]]}}, "measured": ["Measured at an unlisted temperature: a = 9.228 Å, b = 3.503 Å and c = 14.209 Å (Teske et al., Zeitschrift für anorganische und allgemeine Chemie 628, 1511, 2002; COD 1535386). The relaxed volume is 4.2% larger. In the measured cell, the relaxed fractional coordinates put every atom within 0.07 Å of its measured place."], "notes_on_the_results": {"notes": ["Relaxed TlTaS₃: space group Pnma, 20 atoms in the primitive cell, 23.92 Å³ per atom, 6.68 g/cm³", "Neighbours: Tl has 8 S at 3.19 to 3.36 Å and 2 Tl at 3.55 Å. Ta has 6 S at 2.27 to 2.80 Å [TaS₆ octahedron, uneven bonds, angles 80 to 99°]. S1 has 1 Ta at 2.27 Å and 4 Tl (2 at 3.19 and 2 at 3.21 Å). S2 has 2 Ta at 2.48 Å (91° apart) and 3 Tl (1 at 3.24 and 2 at 3.35 Å). S3 has 3 Ta (2 at 2.50 and 1 at 2.80 Å) and 1 Tl at 3.36 Å. The shortest Ta–Ta distance is 3.55 Å.", "Formation energy: −0.863 eV per atom, from hcp Tl (space group P6_3/mmc), bcc Ta (space group Im-3m) and orthorhombic S₈ (space group Fddd).", "Magnetism: no moments survive from a start with parallel spins.", "Band gap (rVV10): 0.51 eV, indirect, from a point near k = (0.08, 0, 0) to a point near k = (0.25, 0, 0). At their nearest, the two edges' k-points lie 0.11 Å⁻¹ apart. The least direct gap is 0.53 eV, at a point near k = (0.17, 0, 0). Spin–orbit coupling, which is left out, may narrow or close this gap. In our tests on 202 insulators with thallium, pooled over methods from PBE and r²SCAN to hybrids and G₀W₀, it took 0.15 eV off the gap in the median, and up to 1.0. Here k is in the reciprocal axes of the conventional cell."]}, "run_times": {"this_calculation": ["VASP, rVV10 single point, 2 runs (20 atoms): 2.1 min (12 k-points, spin-polarised, light settings) and 4.3 min (64 k-points) on 32 vCPUs (AMD EPYC).", "The learned potential PET-OMat, finite-difference Hessian to precondition DFT's relaxation, 2 runs (20 atoms): 10 to 12 s each on 4 vCPUs (AMD EPYC).", "VASP, rVV10 relaxation, 2 runs (20 atoms): 7.2 min (40 k-points, 3 steps) and 8.0 min (20 k-points, 6 steps) on 32 vCPUs (AMD EPYC).", "VASP, rVV10 single point with band energies (20 atoms, 40 k-points, bands at 112 k-points): 8.2 min on 32 vCPUs (AMD EPYC).", "Together these used 16 vCPU-hours."]}}